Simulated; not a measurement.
{"formula": "CaB4O6F2", "space_group": "P-1", "property": "Seebeck coefficient against doping and temperature", "of": {"carriers": "electrons"}, "method": {"name": "Boltzmann equation at a constant relaxation time, on r²SCAN's bands with spin–orbit coupling", "program": "The DFT code and BoltzTraP2 26.3.1", "known_error": "In our only tests with gaps over 1 eV in r²SCAN, on three oxides and TiCoSb, whose gaps reach 2.2 eV, it fell short of all 14 measured coefficients, typically by a third. Our checks add no k-points between the lines that a note describes, so a value can occasionally be off by several times what they show, above all where many bands cross near an edge, as in a supercell."}, "notes": ["Each mass is that of one parabolic band with as many electrons and the same conductivity or Seebeck coefficient.", "The values without an axis are for grains of all orientations side by side. In so low a symmetry the axes are the conductivity's principal ones, which are found anew at each doping and temperature.", "While one sign of carrier conducts, the coefficient depends on how the relaxation time changes with energy, and not on its length. The second set of values has scattering in proportion to the density of states, which in doped crystals missed measurements by more, nearly always falling short, and sometimes had the wrong sign.", "The highest power factor is sought among the dopings of 10¹⁷ to 10²¹ per cm³ that give the coefficient the carriers' own sign, and leave the Fermi level within 0.5 eV of the gap.", "Doping only moves the Fermi level in the static crystal's bands, which is crude at 10²¹ per cm³. Phonon drag and polarons are left out, and whether the crystal can be so doped or so heated isn't calculated.", "The remaining notes are on the crystal's structure and ground state.", "The gap in r²SCAN is typically 20 to 30% too narrow, by our tests."], "caution": "Some of these results are doubtful; see the notes after them.", "values": {"net_doping_per_cm3": [1e+18, 1e+19, 1e+20, 1e+21], "seebeck_coefficient_microvolt_per_K": {"300 K": [-441, -248, -89, null], "600 K": [-531, -335, -153, -42], "900 K": [-584, -387, -198, -60]}, "seebeck_coefficient_with_scattering_by_density_of_states_microvolt_per_K": {"300 K": [-397, -206, -61, null], "600 K": [-485, -289, -114, -20], "900 K": [-536, -339, -154, -29]}, "seebeck_coefficient_by_axis_microvolt_per_K": {"best conducting": {"300 K": [-442, -248, -89, null], "600 K": [-532, -336, -154, -43], "900 K": [-586, -389, -200, -61]}, "second": {"300 K": [-441, -248, -88, null], "600 K": [-531, -334, -152, -42], "900 K": [-584, -386, -197, -60]}, "third": {"300 K": [-441, -247, -88, null], "600 K": [-530, -334, -152, -40], "900 K": [-583, -386, -196, -57]}}, "conductivity_over_relaxation_time_1e18_per_ohm_m_s": {"300 K": [0.042, 0.42, 4.1, null], "600 K": [0.041, 0.41, 4.1, 36], "900 K": [0.04, 0.4, 4.0, 35]}, "conductivity_over_relaxation_time_by_axis_1e18_per_ohm_m_s": {"best conducting": {"300 K": [0.054, 0.54, 5.3, null], "600 K": [0.053, 0.53, 5.2, 47], "900 K": [0.052, 0.52, 5.1, 46]}, "second": {"300 K": [0.038, 0.38, 3.7, null], "600 K": [0.037, 0.37, 3.6, 31], "900 K": [0.036, 0.36, 3.5, 30]}, "third": {"300 K": [0.036, 0.36, 3.5, null], "600 K": [0.035, 0.35, 3.4, 29], "900 K": [0.034, 0.34, 3.3, 28]}}, "fermi_level_above_the_conduction_band_bottom_eV": {"300 K": [-0.07, 0.0, 0.11, null], "600 K": [-0.19, -0.07, 0.09, 0.5], "900 K": [-0.33, -0.15, 0.06, 0.49]}, "conductivity_mass_in_electron_masses": {"300 K": [0.66, 0.67, 0.68, null], "600 K": [0.68, 0.68, 0.69, 0.79], "900 K": [0.7, 0.7, 0.71, 0.81]}, "seebeck_mass_in_electron_masses": {"300 K": [0.67, 0.67, 0.67, null], "600 K": [0.67, 0.67, 0.68, 0.7], "900 K": [0.68, 0.68, 0.68, 0.67]}, "highest_power_factor_over_relaxation_time_1e10_W_per_m_K2_s": {"300 K": 3.5, "600 K": 9.6, "900 K": 17}, "doping_at_that_power_factor_per_cm3": {"300 K": 5e+19, "600 K": 1e+20, "900 K": 2e+20}, "seebeck_coefficient_at_that_power_factor_microvolt_per_K": {"300 K": -131, "600 K": -132, "900 K": -135}, "gap_of_these_bands_eV": 6.5}, "structure": {"cell": {"a": 6.465, "b": 6.485, "c": 8.766, "alpha": 98.56, "beta": 98.55, "gamma": 119.53}, "sites": [["Ca", "2i", 0.1298, 0.3847, 0.2566], ["B", "2i", 0.0101, 0.2506, 0.8174], ["B", "2i", 0.2738, 0.1205, 0.7223], ["B", "2i", 0.3367, 0.5108, 0.693], ["B", "2i", 0.4488, 0.0407, 0.2638], ["O", "2i", 0.0532, 0.0578, 0.7538], ["O", "2i", 0.1633, 0.4803, 0.7841], ["O", "2i", 0.2439, 0.8158, 0.2371], ["O", "2i", 0.3231, 0.9363, 0.7118], ["O", "2i", 0.4278, 0.3442, 0.7022], ["O", "2i", 0.4425, 0.2471, 0.266], ["F", "2i", 0.0607, 0.2832, 0.9904], ["F", "2i", 0.2138, 0.4548, 0.5237]], "relaxed_in": "r²SCAN", "starting_structure": "a calculated one from the Open Quantum Materials Database"}, "ground_state": {"method": "r²SCAN", "program": "dft", "energy_above_hull_meV_per_atom": 1, "magnetic_order": "none"}, "notes_on_the_results": {"notes": ["The bands have a gap of 6.50 eV, against a gap of 6.50 eV without spin–orbit coupling.", "Within 0.3 eV of their bottom, the conduction bands have minima at Γ (one valley).", "The sums count the calculated bands' states within 1.2 eV of the band edges, with BoltzTraP2's limit on the Fermi function's argument (fd._FD_XMAX) set to 60. For the second set, our script finds the mean squared velocity at each energy in bins of 0.005 meV, on up to eight randomly shifted k-meshes.", "BoltzTraP2 interpolated the bands from 772 k-points that symmetry leaves distinct, and misses further points near the edges by about 1 meV. The crystal's lattice planes lie up to 8.4 Å apart, so each k-point near a band edge was put on a line of 16 across the zone, at right angles to those planes. As a check, the sums were repeated with lines of half as many, and with a Fourier series that is smoother from one line to the next, each time with other random shifts. That changes the given tables of Seebeck coefficients and conductivities by 2% or less, with a coefficient's size taken as at least 86 μV/K and at most 500.", "A null Seebeck coefficient at one doping is where the Fermi level would lie over 0.5 eV beyond the gap, which wasn't calculated."]}, "run_times": {"this_property": ["r²SCAN+SOC single point with band energies, 3 runs (26 atoms, 48 k-points): from 40 s (bands at 74 k-points) to 70 s (bands at 120 k-points) on 16 vCPUs (AMD EPYC), summing to 2.6 min.", "r²SCAN+SOC single point with band energies, 3 runs (26 atoms, 48 k-points): from 92 s (bands at 188 k-points) to 7.2 min (bands at 187 k-points) on 16 vCPUs (Intel Xeon), summing to 12 min.", "BoltzTraP2, band interpolation and Boltzmann transport, 3 runs (26 atoms, 12 bands): from 32 s (536 irreducible k-points) to 40 s (772 irreducible k-points) on 4 vCPUs (AMD EPYC), summing to 1.8 min.", "BoltzTraP2, band interpolation and search for valleys (26 atoms, 12 bands, 216 irreducible k-points): 4 s on 4 vCPUs (AMD EPYC).", "Together these used 3.9 vCPU-hours."]}}